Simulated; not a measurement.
{"formula": "Ca5P3", "space_group": "I4/mcm", "property": "refractive index and optical absorption", "method": {"name": "r²SCAN+rVV10 by independent particles, moved to HSE06's gap, without excitons, local fields, phonons or spin–orbit coupling", "program": "dft", "known_error": "We have no test on magnets, and in our tests on 54 other crystals with direct gaps over 1.2 eV, it missed the refractive index measured below the gap by 3% on average."}, "notes": ["In a magnet one shift for all transitions is crude, and those within an ion's own shell, which colour many such crystals, are missing.", "The onsets share the error of HSE06's gap. We have no test on such magnets, and in our tests on 44 magnetic insulators of 3d metals HSE06 missed the measured gap by 0.7 eV on average.", "The remaining notes are on the crystal's structure and ground state.", "r²SCAN+rVV10 can choose the wrong magnetic order, or give one to a crystal that really has none."], "caution": "Some of these results are doubtful; see the notes after them.", "values": {"refractive_index_at_long_wavelengths": 3.04, "electronic_permittivity": 9.24, "refractive_index_at_589_nm": 3.38, "refractive_index_at_589_nm_by_polarisation": {"across c": 3.35, "along c": 3.45}, "birefringence_at_long_wavelengths": 0.062, "birefringence_at_589_nm": 0.158, "abbe_number": null, "onset_of_direct_absorption_at_1_per_μm_eV": 1.23, "onset_above_band_gap_eV": 0.29, "onset_of_direct_absorption_at_10_per_μm_eV": 1.5, "direct_absorption_at_589_nm_per_μm": 17, "efficiency_of_an_ideal_solar_cell_0.5_μm_thick_by_direct_absorption_percent": 24.5}, "structure": {"cell": {"a": 7.776, "c": 13.055}, "sites": [["Ca", "4c", 0, 0, 0], ["Ca", "16l", 0.1546, 0.6546, 0.1379], ["P", "4a", 0, 0, 0.25], ["P", "8h", 0.3451, 0.8451, 0]], "relaxed_in": "r²SCAN+rVV10", "starting_structure": "a calculated one from the Open Quantum Materials Database"}, "ground_state": {"method": "r²SCAN+rVV10", "program": "dft", "energy_above_hull_meV_per_atom": 53, "magnetic_order": "antiferromagnetic"}, "notes_on_the_results": {"notes": ["Every transition is moved up by 0.22 eV, which makes the least direct gap 1.04 eV, as in HSE06. The band gap in HSE06 is 0.94 eV, and without phonons nothing is absorbed between the two.", "The figures along and across the crystal's axes are averaged over magnetic domains, but a difference between polarisations, such as a birefringence, is a single domain's, and may come mostly from its magnetic order.", "The transition across r²SCAN+rVV10's least direct gap is weak: its Kane energy 2|p|²/m is 0.21 eV, as a mean over polarisations (0.32 across c and 0.00 along c). The first transition at that point whose mean Kane energy is 1 eV or more lies 0.78 eV higher.", "Some polarisation reaches 1 per μm at 1.07 eV, and at 1.40 eV all of them do, a spread of 0.33 eV. By axis, it is first reached at 1.16 eV across c and 1.30 eV along c.", "Up to 8 eV, the mean ε₂, smoothed by 0.1 eV, has peaks of 5.8 at 1.6 eV and 13 at 3.7 eV.", "Light of 589 nm lies above the direct gap, so the index there is the real part of a complex one, which we haven't tested and which can change fast with the wavelength. The mean index rises by 0.2647 from 656 to 486 nm, for an Abbe number of 9.0, which doesn't count, since the crystal absorbs at or near those wavelengths.", "The mean indices, the absorption, its onsets and the efficiency are from n and k averaged over the three principal polarisations, whose permittivities are the eigenvalues of the complex tensor. The electronic permittivity is the mean of those eigenvalues in the static limit, and so needn't be the mean index squared. At 589 nm the three polarisations have indices of 3.30, 3.41 and 3.45, and coefficients 4πk/λ of 13, 21 and 16 per μm. The calculated state has less symmetry than the space group, so the principal polarisations aren't those that the space group singles out, and this spectrum is that of one domain. A figure across c is from ε averaged over that plane. The onsets that are given for single polarisations are for linear ones, which needn't be these. Where the polarisations differ much, a real film or powder can be far from their mean, depending on its grains' size and orientation.", "Sunlight (AM1.5G) offers 51.2 mA/cm² above the band gap of 0.94 eV, of which a film 500 nm thick on a mirror, with no reflection at its front, absorbs 40.8 by direct transitions. With only the radiative loss of a perfect absorber with that gap, a film's efficiency would be 24.5%.", "The order of its spins splits polarisations that the given structure makes alike, so the spread of the onsets is unsure, and the birefringence may owe something to that order.", "The remaining notes are on the crystal's structure and ground state.", "The crystal lies 53 meV per atom above another structure of this formula, one built by analogy with a form of Ca₅As₃, in space group P6_3/mcm.", "Each spin is spread over several atoms or lies between them. The spin density's absolute value adds up to 0.90 μB per formula unit, and the moments within atomic spheres, without their signs, to 0.16. The state that counts as parallel spins has a net moment of 1.00 μB per formula unit."]}, "run_times": {"this_property": ["HSE06 single point with band energies (32 atoms, 8 k-points, bands at 6 k-points, spin-polarised): 73 s on 32 vCPUs (Intel Xeon).", "r²SCAN+rVV10 single point with independent-particle optics, 2 runs (32 atoms, 64 k-points, spin-polarised): 86 s (1 k-point for the optics, 147 empty bands) and 47 min (244 empty bands, k·p interpolation between the k-points) on 16 vCPUs (Intel Xeon).", "Together these used 14 vCPU-hours."]}}